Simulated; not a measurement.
{"formula": "Ba6CeO8", "space_group": "Fm-3m", "property": "relaxed structure and formation energy", "method": {"name": "r²SCAN", "program": "dft", "known_error": "On oxides and halides in our tests, it missed measured formation enthalpies by 0.07 eV per atom and volumes by 1% on average."}, "notes": ["A learned potential took the relaxation's first steps, and DFT finished it. No distortion of lower symmetry was looked for, except any that an order of spins or orbitals brings, so the crystal may be unstable against one.", "The hull is built from a list of measured and predicted phases of these elements, in the same method. Most of those were relaxed by a learned potential and then loosely by DFT, which in a few left the potential's cell as it was.", "A label such as O1 counts that element's sites, in the structure's order.", "The formation energy is relative to bcc Ba, fcc Ce and O₂ molecules.", "Our list of phases has no other structure of this formula, so none was compared.", "The gap in r²SCAN is typically 20 to 30% too narrow, by our tests."], "structure": {"cell": {"a": 10.917}, "sites": [["Ba", "24d", 0, 0.25, 0.25], ["Ce", "4a", 0, 0, 0], ["O", "8c", 0.25, 0.25, 0.25], ["O", "24e", 0.2093, 0, 0]], "relaxed_in": "r²SCAN", "before_relaxation": {"source": "a calculated one from the Alexandria database", "space_group": "Fm-3m", "cell": {"a": 11.031}, "sites": [["Ba", "24d", 0, 0.25, 0.25], ["Ce", "4a", 0, 0, 0], ["O", "8c", 0.25, 0.25, 0.25], ["O", "24e", 0.2088, 0, 0]]}}, "values": {"formation_energy_eV_per_atom": -2.967, "energy_above_hull_meV_per_atom": 21, "cohesive_energy_eV_per_atom": 5.56, "band_gap_eV": 2.59, "gap_is_direct": false, "least_direct_gap_eV": 2.66, "density_g_per_cm3": 5.58, "volume_Å3_per_atom": 21.68, "magnetic_order": "none", "dimensions_of_bonding": 3, "is_polar": false, "nearest_neighbours_Å": {"Ce–O": 2.28, "Ba–O": 2.73}, "neighbours": {"Ba": "6 O (2 at 2.73 and 4 at 2.77 Å) [BaO₆ octahedron, angles 72 to 108°]", "Ce": "6 O at 2.28 Å [CeO₆ octahedron]", "O1": "6 Ba at 2.73 Å", "O2": "1 Ce at 2.28 Å and 4 Ba at 2.77 Å"}, "shortest_distances_of_other_pairs_Å": {"Ba–Ba": 3.86, "Ba–Ce": 3.86}, "lowest_mixture_of_other_formulas": [{"formula": "BaO", "space_group": "Fm-3m", "share_of_atoms": 0.533, "formation_energy_eV_per_atom": -2.759, "structure_is_from": "the Materials Project"}, {"formula": "Ba2CeO4", "space_group": "Pbam", "share_of_atoms": 0.467, "formation_energy_eV_per_atom": -3.248, "structure_is_by_analogy": true}], "energy_above_that_mixture_meV_per_atom": 21}, "notes_on_the_results": {"notes": ["Through its 6 O, Ba shares edges with 8 Ba and 2 Ce, and corners with 6 Ba (Ba–O–Ba 162 to 180°). Through its 6 O, Ce shares edges with 12 Ba.", "The relaxed crystal is itself among the listed phases, one from Alexandria.", "No moments survive from a start with parallel spins.", "The band gap is indirect, from Γ to X. The least direct gap lies at Γ."]}, "run_times": {"relaxation_and_ground_state": ["The learned potential PET-MAD, first guess at the structure, which DFT may not use (15 atoms): 11 s on 4 vCPUs (AMD EPYC).", "r²SCAN single point, 2 runs (15 atoms): 9 s (5×5×5 k-mesh) and 12 s (3×3×3 k-mesh, spin-polarised) on 4 vCPUs.", "r²SCAN relaxation (15 atoms, 3×3×3 k-mesh, 5 steps): 21 s on 4 vCPUs (Intel Xeon 6975P-C).", "r²SCAN single point with band energies, 2 runs (15 atoms, 3×3×3 k-mesh): 9 s (bands at 5 k-points) and 17 s (bands at 21 k-points) on 4 vCPUs (Intel Xeon).", "Together these used 5.3 vCPU-minutes."]}}